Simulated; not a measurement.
{"formula": "MnSe", "space_group": "F-43m", "property": "lattice thermal conductivity", "of": {"temperature_K": 300}, "method": {"name": "the phonons' Boltzmann equation with three-phonon, four-phonon and isotope scattering but none by spins, and wave-like tunnelling between branches, on forces from r²SCAN", "program": "The DFT code, phono3py 4.13 and FourPhonon 1.3, with our own scripts for the force constants", "known_error": "In our test of r²SCAN near 300 K on 44 crystals that are bonded in three dimensions, it lay typically 13% above single crystals' measured values and 50% above polycrystals', and one in ten was off by a factor of 2. None of those was a metal or a magnet, or held hydrogen."}, "notes": ["The conductivity is a mean over directions, for the perfect lattice as it is at 0 K, whether or not that survives to this temperature.", "The force constants were fitted to the forces in 54 randomly displaced supercells, with Born charges found by perturbation theory with PBEsol+U, on the crystal as relaxed in that, with a U of 3.9 eV on Mn.", "The strongest bonds set the cubic forces' share, which says little of a loosely held atom.", "The carriers' medians are weighted by the heat that each mode carries, and that of the free path needn't be the product of the other two. These medians follow whichever modes still carry the heat, so more scattering can raise them.", "Branches are counted from the lowest at each wavevector.", "The phonons' mesh has 9,261 wavevectors, and a listed mode's share of the heat is that of all its equivalent wavevectors together. The modes nearest Γ also stand for the longer waves that the mesh misses, so their shares, and those of the lowest frequencies, depend on the mesh. The four-phonon rates are sampled at random, so the lifetime and share of a mode that is scattered mostly that way can be far off.", "Tunnelling between branches is in the conductivity, and is left out of the shares of the heat and of the medians.", "The grains' walls are taken to scatter every phonon.", "The heat capacity and the diffusivity too are the vibrations' alone.", "Wavevectors q are in the reciprocal axes of the conventional cell.", "The remaining notes are on the crystal's structure and ground state.", "r²SCAN can choose the wrong magnetic order, or give one to a crystal that really has none."], "caution": "The crystal's structure or ground state is in some doubt; see the notes after the results.", "values": {"conductivity_W_per_m_K": 13, "isotopically_pure_conductivity_W_per_m_K": 13, "conductivity_in_100_nm_grains_W_per_m_K": 5.4, "frequency_below_which_heat_is_carried_in_100_nm_grains_cm-1": {"50%": 50, "90%": 112}, "percent_of_heat_by_the_lowest_three_branches_in_100_nm_grains": 96, "lattice_thermal_diffusivity_mm2_per_s": 8.0, "isochoric_heat_capacity_MJ_per_m3_K": 1.58, "heat_carriers": {"median_free_path_nm": 170, "median_speed_km_per_s": 2.0, "median_lifetime_ps": 77, "percent_of_heat_capacity_that_carries_half_the_heat": 1.0}, "frequency_below_which_heat_is_carried_cm-1": {"50%": 35, "90%": 73}, "percent_of_heat_by_frequency_cm-1": {"0 to 20": 12, "20 to 40": 47, "40 to 60": 24, "60 to 80": 10, "80 to 100": 2, "100 to 120": 1, "over 120": 4}, "percent_of_heat_by_branch": {"1": 26, "2": 32, "3": 40, "4": 1, "5": 0, "6": 1}, "modes_that_carry_the_most_heat": [{"branch": 3, "at": "q = (1/21, 1/21, 1/21)", "equivalent_wavevectors": 8, "frequency_cm-1": 21, "speed_km_per_s": 4.3, "lifetime_ps": 500, "percent_of_heat": 9.7}, {"branch": 3, "at": "q = (1/7, 1/21, 1/21)", "equivalent_wavevectors": 24, "frequency_cm-1": 36, "speed_km_per_s": 4.0, "lifetime_ps": 120, "percent_of_heat": 4.4}, {"branch": 3, "at": "q = (2/21, 2/21, 0)", "equivalent_wavevectors": 12, "frequency_cm-1": 31, "speed_km_per_s": 4.0, "lifetime_ps": 220, "percent_of_heat": 4.3}, {"branch": 3, "at": "q = (2/21, 0, 0)", "equivalent_wavevectors": 6, "frequency_cm-1": 20, "speed_km_per_s": 3.8, "lifetime_ps": 320, "percent_of_heat": 3.4}, {"branch": 2, "at": "q = (1/7, 1/7, 1/21)", "equivalent_wavevectors": 24, "frequency_cm-1": 24, "speed_km_per_s": 2.3, "lifetime_ps": 180, "percent_of_heat": 2.0}, {"branch": 3, "at": "q = (4/21, 2/21, 0)", "equivalent_wavevectors": 24, "frequency_cm-1": 47, "speed_km_per_s": 3.9, "lifetime_ps": 63, "percent_of_heat": 1.9}, {"branch": 1, "at": "q = (1/7, 1/21, 1/21)", "equivalent_wavevectors": 24, "frequency_cm-1": 17, "speed_km_per_s": 1.9, "lifetime_ps": 240, "percent_of_heat": 1.8}, {"branch": 3, "at": "q = (1/7, 1/7, 1/21)", "equivalent_wavevectors": 24, "frequency_cm-1": 48, "speed_km_per_s": 4.0, "lifetime_ps": 51, "percent_of_heat": 1.7}], "heat_capacity_weighted_anharmonic_linewidth_percent_of_frequency": 1.7, "cubic_forces_at_classical_thermal_displacements_percent_of_harmonic": 24, "four_phonon_percent_of_heat_carrying_phonons_scattering": 30, "tunnelling_percent_of_conductivity": 1}, "structure": {"cell": {"a": 5.841}, "sites": [["Mn", "4a", 0, 0, 0], ["Se", "4c", 0.25, 0.25, 0.25]], "relaxed_in": "r²SCAN", "starting_structure": "a measured one from the Crystallography Open Database"}, "ground_state": {"method": "r²SCAN", "program": "dft", "energy_above_hull_meV_per_atom": 0, "magnetic_order": "antiferromagnetic"}, "notes_on_the_results": {"notes": ["The forces are those of the antiferromagnetic state that was calculated, at 0 K. Its spins then have less symmetry than the crystal, so the fit averages the force constants over their domains, and misses the harmonic forces by 3.9%. Heat that the spins carry is left out, and so is their scattering of phonons. That scattering would lower the lattice's part, above all where the spins are disordered. In our test at 300 K, MnF₂, MnO and MnTe, and NiO and Fe₂O₃ with a U, came out at 0.7 to 1.4 times their measured conductivities, but Cr₂O₃ at 3.4 times.", "The conductivity would be 51% higher without four-phonon scattering, and 1% lower in the relaxation-time approximation.", "Our own correction for the longest sound waves, which phono3py's mesh samples poorly, gives 10% of the conductivity.", "By the fitted force constants, the lowest optical mode at Γ is 214 cm⁻¹, with 59% of its kinetic energy on Mn and 41% on Se; and the lowest mode of the waves that double the cell, at L, is 46 cm⁻¹, moving the atoms mostly across the wavevector, with 57% of its kinetic energy on Se and 43% on Mn.", "A separate calculation of its harmonic spectrum, by frozen waves, found no imaginary mode at its own wavevectors.", "The remaining notes are on the crystal's structure and ground state.", "In its magnetic order, a distortion strains the crystal by up to 0.4%, which is averaged out in the structure that is given.", "Without a U, the gap in r²SCAN of a compound with moments on an open d shell can be several times too narrow."]}, "run_times": {"this_property": ["Drawing of randomly displaced supercells: 1 s on 4 vCPUs (AMD EPYC).", "r²SCAN single point, 56 runs (spin-polarised): from 17 s (24 atoms, 12 k-points) to 72 s (40 atoms, 16 k-points) on 16 vCPUs (AMD EPYC), summing to 32 min.", "r²SCAN single point, 2 runs (24 atoms, 9 k-points, spin-polarised): 44 to 48 s each on 4 vCPUs (AMD EPYC).", "PBEsol+U single point, 2 runs (8 atoms, spin-polarised): 8 s (75 k-points) and 14 s (200 k-points) on 4 vCPUs (AMD EPYC).", "PBEsol+U relaxation (8 atoms, 75 k-points, spin-polarised, 5 steps): 14 s on 4 vCPUs (AMD EPYC).", "PBEsol+U single point with band energies, 2 runs (8 atoms, 200 k-points, spin-polarised): 14 s (bands at 3 k-points) and 29 s (bands at 49 k-points) on 4 vCPUs (AMD EPYC).", "PBEsol+U DFPT permittivity and Born charges with their ground state (8 atoms, 75 k-points, 192-point k-mesh for the field's response in a reduced basis, spin-polarised): 2.4 min on 16 vCPUs (AMD EPYC).", "phono3py and FourPhonon, phonon Boltzmann transport with three-phonon scattering and randomly sampled four-phonon processes, after a fit of force constants to given forces (2 atoms, 9,261 three-phonon q-points): 1.9 min on 16 vCPUs (AMD EPYC).", "Together these used 9.9 vCPU-hours."]}}